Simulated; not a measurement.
{"formula": "La2Pd3In5", "space_group": "Cmc2_1", "property": "relaxed structure and formation energy", "method": {"name": "r²SCAN", "program": "dft", "known_error": "On alloys and other crystals with few anions or none in our tests, it missed measured formation enthalpies by 0.05 eV per atom and volumes by 1.5% on average. Its competing phases and elements may have used any of our builds. Put on one zero, their energies agreed within 0.13 meV per atom in nine of ten, but about one magnetic run in fifty ended in another state."}, "notes": ["A learned potential took the relaxation's first steps, and DFT finished it. No distortion of lower symmetry was looked for, except any that an order of spins or orbitals brings, so the crystal may be unstable against one.", "The hull is built from a list of measured and predicted phases of these elements, in the same method. Most of those were relaxed by a learned potential and then loosely by DFT, which in a few left the potential's cell as it was.", "In our tests the cohesive energies of 22 transition metals missed by 0.4 eV per atom on average, and a compound carries its elements' errors in proportion.", "The states at the Fermi level are averaged over about 0.1 eV.", "A label such as La1 counts that element's sites, in the structure's order.", "The formation energy is relative to double hcp La, fcc Pd (ferromagnetic in r²SCAN, unlike the real metal; the moments lower that metal by about 10 meV per Pd atom) and tetragonal In.", "Our list of phases has no other structure of this formula, so none was compared."], "values": {"formation_energy_eV_per_atom": -0.755, "energy_above_hull_meV_per_atom": 4, "cohesive_energy_eV_per_atom": 3.97, "band_gap_eV": 0.0, "states_at_fermi_level_per_eV_per_atom": 0.54, "unenhanced_sommerfeld_coefficient_mJ_per_K2_per_mol_of_atoms": 1.28, "density_g_per_cm3": 8.48, "volume_Å3_per_atom": 22.93, "magnetic_order": "none", "dimensions_of_bonding": 3, "is_polar": true, "nearest_neighbours_Å": {"Pd–In": 2.76, "La–Pd": 2.85}, "neighbours": {"La1": "5 Pd (1 at 2.85, 2 at 3.20 and 2 at 3.42 Å), 8 In at 3.33 to 3.57 Å and 2 La at 3.93 Å", "La2": "4 Pd (2 at 3.21 and 2 at 3.48 Å) and 10 In at 3.29 to 3.58 Å", "Pd1": "6 In at 2.78 to 3.08 Å and 3 La (1 at 2.85 and 2 at 3.21 Å)", "Pd2": "7 In at 2.77 to 2.82 Å and 2 La at 3.48 Å", "Pd3": "5 In (2 at 2.76, 2 at 2.82 and 1 at 2.83 Å) and 4 La (2 at 3.20 and 2 at 3.42 Å)", "In1": "3 Pd (2 at 2.76 and 1 at 2.84 Å), 5 In (1 at 3.05, 2 at 3.38 and 2 at 3.56 Å) and 4 La (1 at 3.40, 2 at 3.42 and 1 at 3.44 Å)", "In2": "4 Pd (1 at 2.78, 1 at 2.81 and 2 at 2.82 Å), 5 In (1 at 2.96 and 4 at 3.32 Å) and 3 La (2 at 3.37 and 1 at 3.49 Å)", "In3": "3 Pd (2 at 2.78 and 1 at 2.80 Å), 4 In (1 at 2.96, 1 at 3.05 and 2 at 3.32 Å) and 3 La (2 at 3.29 and 1 at 3.47 Å)", "In4": "4 Pd (1 at 2.77, 1 at 2.82 and 2 at 3.08 Å), 5 In (2 at 3.32, 1 at 3.33 and 2 at 3.56 Å) and 3 La (2 at 3.57 and 1 at 3.58 Å)", "In5": "4 Pd (1 at 2.82, 1 at 2.83 and 2 at 2.85 Å), 5 La (2 at 3.33, 1 at 3.34 and 2 at 3.46 Å) and 3 In (1 at 3.33 and 2 at 3.38 Å)"}, "lowest_mixture_of_other_formulas": [{"formula": "La2Pd3In4", "space_group": "Pnma", "share_of_atoms": 0.386, "formation_energy_eV_per_atom": -0.801, "structure_is_from": "OQMD"}, {"formula": "La5Pd6In11", "space_group": "Cmmm", "share_of_atoms": 0.314, "formation_energy_eV_per_atom": -0.775, "structure_is_by_analogy": true}, {"formula": "LaPd2In4", "space_group": "Pnma", "share_of_atoms": 0.3, "formation_energy_eV_per_atom": -0.688, "structure_is_by_analogy": true}], "energy_above_that_mixture_meV_per_atom": 4}, "structure": {"cell": {"a": 4.629, "b": 26.731, "c": 7.411}, "sites": [["La", "4a", 0, 0.0245, 0], ["La", "4a", 0, 0.3255, 0.0782], ["Pd", "4a", 0, 0.1084, 0.7617], ["Pd", "4a", 0, 0.2717, 0.5917], ["Pd", "4a", 0, 0.4517, 0.7858], ["In", "4a", 0, 0.0982, 0.3798], ["In", "4a", 0, 0.2061, 0.8884], ["In", "4a", 0, 0.2095, 0.2883], ["In", "4a", 0, 0.3739, 0.5292], ["In", "4a", 0, 0.4481, 0.168]], "relaxed_in": "r²SCAN", "before_relaxation": {"source": "a calculated one from the Alexandria database", "space_group": "Cmc2_1", "cell": {"a": 4.635, "b": 26.987, "c": 7.452}, "sites": [["La", "4a", 0, 0.0236, 0], ["La", "4a", 0, 0.3252, 0.0756], ["Pd", "4a", 0, 0.1085, 0.7594], ["Pd", "4a", 0, 0.2717, 0.5849], ["Pd", "4a", 0, 0.4528, 0.7845], ["In", "4a", 0, 0.0986, 0.3764], ["In", "4a", 0, 0.2063, 0.8809], ["In", "4a", 0, 0.2091, 0.2839], ["In", "4a", 0, 0.3745, 0.5278], ["In", "4a", 0, 0.4477, 0.1683]]}}, "notes_on_the_results": {"notes": ["The relaxed crystal is itself among the listed phases, one from Alexandria.", "No lower state came from starting with parallel spins."]}, "run_times": {"relaxation_and_ground_state": ["The learned potential PET-MAD, first guess at the structure, which DFT may not use (20 atoms): 13 s on 4 vCPUs (AMD EPYC).", "r²SCAN single point, 2 runs (20 atoms): 68 s (20 k-points, spin-polarised) and 68 s (80 k-points, light settings) on 4 vCPUs (Intel Xeon).", "r²SCAN single point, 3 runs (20 atoms): from 34 s (80 k-points, spin-polarised, light settings) to 1.9 min (288 k-points) on 16 vCPUs (Intel Xeon), summing to 3.3 min.", "r²SCAN relaxation (20 atoms, 135 k-points, 5 steps): 43 s on 16 vCPUs (Intel Xeon).", "r²SCAN single point with band energies (20 atoms, 120 k-points, bands at 118 k-points): 2.3 min on 16 vCPUs (Intel Xeon).", "Together these used 1.8 vCPU-hours."]}}